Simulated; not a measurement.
{"formula": "Ba4Se", "space_group": "Pm-3m", "property": "electric field gradients and quadrupole couplings", "method": {"name": "r²SCAN+rVV10", "program": "dft", "known_error": "In our tests on 74 crystals, none a known magnet or with a U, 83 quadrupole couplings lay typically 10% from the measured ones, but small ones can be far off, and in four salts with nearly degenerate d orbitals Fe's Mössbauer splittings were mostly 1.6 to 3 times too large."}, "notes": ["The gradients are for atoms at rest. Vzz is the tensor's principal value of largest size. A coupling is the size of eQVzz/h, for the isotope's tabulated quadrupole moment Q (Stone, IAEA, INDC(NDS)-0833, 2021). A site's number counts its element's sites in the structure's order.", "The gradients are those of the magnetic state, whose order, uneven filling of the orbitals or slight distortion can give a site a gradient or an asymmetry that the structure's symmetry forbids. Where it makes a site's atoms differ, the largest is given. An NQR line leaves out the hyperfine field of that order, which would split it."], "caution": "The crystal's structure or ground state is in some doubt; see the notes after the results.", "values": {"sites": {"Ba1": {"Vzz_1e21_V_per_m2": 0.0}, "Ba2": {"Vzz_1e21_V_per_m2": -15.4, "asymmetry": 0.0, "Vzz_axis": "along ⟨100⟩ (towards a neighbouring Se)", "isotope": "137Ba", "quadrupole_coupling_size_MHz": 87.9, "highest_NQR_line_MHz": 44.0}, "Se": {"Vzz_1e21_V_per_m2": 0.0}}}, "structure": {"cell": {"a": 6.514}, "sites": [["Ba", "1a", 0, 0, 0], ["Ba", "3c", 0, 0.5, 0.5], ["Se", "1b", 0.5, 0.5, 0.5]], "relaxed_in": "r²SCAN+rVV10", "starting_structure": "a calculated one from the Alexandria database"}, "ground_state": {"method": "r²SCAN+rVV10", "program": "dft", "energy_above_hull_meV_per_atom": 118, "magnetic_order": "antiferromagnetic"}, "notes_on_the_results": {"notes": ["The remaining notes are on the crystal's structure and ground state.", "Only some starts reach its moments, and DFT often gives such a metal moments that the real one lacks, so this one's may not be real."]}, "run_times": {"this_property": ["r²SCAN+rVV10 single point with electric field gradients, 2 runs (10 atoms, spin-polarised): 49 s (7×7×7 k-mesh) and 56 s (9×9×9 k-mesh) on 16 vCPUs (Intel Xeon)."]}}